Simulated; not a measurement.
{"formula": "Sc3SnB", "space_group": "Pm-3m", "property": "surface energy and work function", "of": {"face": "(1 0 0)", "terminations": ["ScSn, with Sc2B at 2.32 Å beneath it as cut", "Sc2B, with ScSn at 2.32 Å beneath it as cut"]}, "method": {"name": "r²SCAN on a slab", "program": "our DFT code", "known_error": "In our r²SCAN tests, work functions were 0.2 eV too low on average and up to 0.7 (37 faces of 16 crystals), and five elements' mean surface energies within 21% of measurement; compounds' are untested."}, "notes": ["The surface stress is rough: in our test on one face of a metal, it went from 0.8 to 1.9 N/m with the mesh and the thickness.", "The cut breaks 18.5 Sc–Sc (3.29 Å), 18.5 Sc–Sn (3.29 Å) and 4.6 Sc–B (2.32 Å) bonds per nm², for the two new faces together.", "The slab's two sides differ, so its energy and stress are their means, and any pair of numbers is in the order of the terminations.", "The slab is bare and stoichiometric. A learned potential (PET-OMat) chose its cut and starting positions, from which r²SCAN relaxed it, with its middle held. A reconstruction may have been missed, and no other thickness was tried.", "The values leave out spin–orbit coupling."], "caution": "The crystal's structure or ground state is in some doubt; see the notes after the results.", "structure": {"cell": {"a": 4.647}, "sites": [["Sc", "3c", 0, 0.5, 0.5], ["Sn", "1a", 0, 0, 0], ["B", "1b", 0.5, 0.5, 0.5]], "relaxed_in": "r²SCAN", "starting_structure": "a measured one from the Crystallography Open Database", "slab": {"atoms": 15, "thickness_A": 13.9, "surface_cell": {"a": 4.65, "b": 4.65, "gamma": 90.0}}}, "values": {"mean_surface_energy_J_per_m2": 1.42, "work_function_eV": [3.78, 3.81], "mean_tensile_surface_stress_averaged_over_directions_N_per_m": 0.9, "outer_atoms_move_out_from_slab_middle_A": [{"Sc": -0.02, "Sn": -0.23}, {"Sc": -0.1, "B": 0.02}]}, "ground_state": {"method": "r²SCAN", "program": "our DFT code", "energy_above_hull_meV_per_atom": 0, "magnetic_order": "none"}, "repeats": [{"of": "a slab", "report": ["VASP repeated this slab, with its atoms where our DFT code left them. Its figures, with our DFT code's in brackets, are: surface energy 1.42 J/m² (1.42 J/m²); surface stress 0.9 N/m (0.9 N/m); work function 3.78 and 3.81 eV (3.78 and 3.81 eV).", "Its runs were for 2 slabs together."]}], "notes_on_the_results": {"notes": ["The remaining notes are on the crystal's structure and ground state.", "Its volume ends 5% larger than in the measured structure from which it began, which is beyond the usual error."]}, "run_times": {"this_property": ["The learned potential PET-OMat, first guess at the structure, which DFT may not use (5 atoms): 7 s on 4 vCPUs (AMD EPYC).", "The learned potential PET-OMat, screening and relaxations of candidate slabs, 3 runs (at most 112 atoms): from 35 s (1 face) to 2.0 min (7 faces) on 16 vCPUs, summing to 3.2 min.", "Our DFT code, r²SCAN relaxation in a fixed cell, 4 runs (cell with vacuum): from 13 s (15 atoms, 64 k-points, 5 steps) to 85 s (60 atoms, 24 k-points, 6 steps) on 16 vCPUs (AMD EPYC), summing to 3.2 min.", "Our DFT code, r²SCAN single point, 4 runs: from 13 s (5 atoms, 2,016 k-points) to 29 s (15 atoms, 144 k-points, cell with vacuum) on 4 vCPUs (AMD EPYC), summing to 93 s.", "Our DFT code, r²SCAN single point, 4 runs: from 26 s (10 atoms, 1,125 k-points) to 67 s (60 atoms, 45 k-points, cell with vacuum) on 16 vCPUs (AMD EPYC), summing to 2.9 min.", "Together these used 2.6 vCPU-hours.", "These runs were for 4 cuts of its faces together."]}}